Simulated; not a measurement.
{"formula": "RhSbS", "space_group": "P2_13", "property": "lattice thermal conductivity", "of": {"temperature_K": 300}, "method": {"name": "the phonons' Boltzmann equation with three-phonon, four-phonon and isotope scattering, and wave-like tunnelling between branches, on forces from r²SCAN", "program": "Our DFT code, phono3py 4.13 and FourPhonon 1.3, with our own scripts for the force constants", "known_error": "In our test of r²SCAN near 300 K on 44 crystals that are bonded in three dimensions, it lay typically 13% above single crystals' measured values and 50% above polycrystals', and one in ten was off by a factor of 2."}, "notes": ["The crystal is taken as perfectly ordered, and any mixing of its elements on one kind of site, as in a solid solution, would usually lower the conductivity, and greatly if their masses differ widely.", "The conductivity is a mean over directions, for the perfect lattice as it is at 0 K, whether or not that survives to this temperature.", "The force constants were fitted to the forces in 90 randomly displaced supercells, with Born charges found by perturbation theory in our DFT code with r²SCAN.", "The strongest bonds set the cubic forces' share, which says little of a loosely held atom.", "The carriers' medians are weighted by the heat that each mode carries, and that of the free path needn't be the product of the other two. These medians follow whichever modes still carry the heat, so more scattering can raise them.", "Branches are counted from the lowest at each wavevector.", "The phonons' mesh has 729 wavevectors, and a listed mode's share of the heat is that of all its equivalent wavevectors together. The modes nearest Γ also stand for the longer waves that the mesh misses, so their shares, and those of the lowest frequencies, depend on the mesh.", "The grains' walls are taken to scatter every phonon.", "Wavevectors q are in the reciprocal axes of the conventional cell.", "The values leave out spin–orbit coupling."], "caution": "The crystal's structure or ground state is in some doubt; see the notes after the results.", "values": {"conductivity_W_per_m_K": 20, "isotopically_pure_conductivity_W_per_m_K": 20, "conductivity_in_100_nm_grains_W_per_m_K": 8.6, "frequency_below_which_heat_is_carried_in_100_nm_grains_cm-1": {"50%": 85, "90%": 134}, "percent_of_heat_by_the_lowest_three_branches_in_100_nm_grains": 67, "lattice_thermal_diffusivity_mm2_per_s": 9.8, "isochoric_heat_capacity_MJ_per_m3_K": 2.02, "heat_carriers": {"median_free_path_nm": 120, "median_speed_km_per_s": 2.9, "median_lifetime_ps": 39, "percent_of_heat_capacity_that_carries_half_the_heat": 1.3}, "frequency_below_which_heat_is_carried_cm-1": {"50%": 63, "90%": 122}, "percent_of_heat_by_frequency_cm-1": {"0 to 20": 5, "20 to 40": 21, "40 to 60": 22, "60 to 80": 22, "80 to 100": 12, "100 to 120": 8, "120 to 140": 7, "over 140": 3}, "percent_of_heat_by_branch": {"1": 31, "2": 27, "3": 24, "4": 4, "5": 5, "6": 2, "7 to 36": 7}, "modes_that_carry_the_most_heat": [{"branch": 3, "at": "q = (1/9, 0, 0)", "equivalent_wavevectors": 6, "frequency_cm-1": 36, "speed_km_per_s": 5.7, "lifetime_ps": 160, "percent_of_heat": 7.6}, {"branch": 3, "at": "q = (1/9, 1/9, 0)", "equivalent_wavevectors": 12, "frequency_cm-1": 47, "speed_km_per_s": 5.2, "lifetime_ps": 68, "percent_of_heat": 4.5}, {"branch": 2, "at": "q = (1/9, 1/9, 0)", "equivalent_wavevectors": 12, "frequency_cm-1": 31, "speed_km_per_s": 3.5, "lifetime_ps": 130, "percent_of_heat": 3.9}, {"branch": 1, "at": "q = (1/9, 1/9, 0)", "equivalent_wavevectors": 12, "frequency_cm-1": 26, "speed_km_per_s": 3.0, "lifetime_ps": 130, "percent_of_heat": 2.7}, {"branch": 3, "at": "q = (2/9, 1/9, 1/9)", "equivalent_wavevectors": 24, "frequency_cm-1": 78, "speed_km_per_s": 4.4, "lifetime_ps": 36, "percent_of_heat": 2.5}, {"branch": 2, "at": "q = (1/9, 0, 0)", "equivalent_wavevectors": 6, "frequency_cm-1": 18, "speed_km_per_s": 3.0, "lifetime_ps": 190, "percent_of_heat": 2.4}, {"branch": 1, "at": "q = (1/9, 0, 0)", "equivalent_wavevectors": 6, "frequency_cm-1": 18, "speed_km_per_s": 3.0, "lifetime_ps": 180, "percent_of_heat": 2.2}, {"branch": 2, "at": "q = (1/9, 1/9, 1/9)", "equivalent_wavevectors": 8, "frequency_cm-1": 36, "speed_km_per_s": 3.3, "lifetime_ps": 130, "percent_of_heat": 2.0}], "heat_capacity_weighted_anharmonic_linewidth_percent_of_frequency": 0.31, "cubic_forces_at_classical_thermal_displacements_percent_of_harmonic": 13, "four_phonon_percent_of_heat_carrying_phonons_scattering": 3, "tunnelling_percent_of_conductivity": 0}, "structure": {"cell": {"a": 6.07}, "sites": [["Rh", "4a", 0.261, 0.261, 0.261], ["Sb", "4a", 0.6296, 0.6296, 0.6296], ["S", "4a", 0.8674, 0.8674, 0.8674]], "relaxed_in": "r²SCAN", "starting_structure": "a calculated one from the Materials Project"}, "ground_state": {"method": "r²SCAN", "program": "our DFT code", "energy_above_hull_meV_per_atom": 0, "magnetic_order": "none"}, "notes_on_the_results": {"notes": ["The conductivity would be 3% higher without four-phonon scattering, and 1% lower in the relaxation-time approximation.", "Our own correction for the longest sound waves, which phono3py's mesh samples poorly, gives 11% of the conductivity.", "By the fitted force constants, the lowest optical mode at Γ is 111 cm⁻¹, with 75% of its kinetic energy on Sb and 18% on Rh; and the lowest mode of the waves that double the cell, at X, is 75 cm⁻¹, moving the atoms mostly across the wavevector, with 54% of its kinetic energy on Sb and 37% on Rh.", "A separate calculation of its harmonic spectrum, by frozen waves, found no imaginary mode at its own wavevectors.", "The remaining notes are on the crystal's structure and ground state.", "Only estimates put some other structures of this formula higher, so one may still be lower. They rest partly on a stored DFT result in VASP's r²SCAN+D3, shifted by a fit to the scale of our DFT code's r²SCAN, and partly on a structure that a learned potential relaxed, and DFT didn't.", "Without spin–orbit coupling, a narrow gap in r²SCAN of a compound of Sb, Te, Hg or Tl can be too wide as well as too narrow."]}, "run_times": {"this_property": ["Drawing of randomly displaced supercells: 2 s on 4 vCPUs (Intel Xeon).", "Our DFT code, r²SCAN single point, 74 runs: from 8 s (36 atoms, 12 k-points) to 43 s (60 atoms, 18 k-points) on 16 vCPUs (AMD EPYC), summing to 20 min.", "Our DFT code, r²SCAN single point, 20 runs: from 22 s (36 atoms, 9 k-points) to 33 s (48 atoms, 6 k-points) on 4 vCPUs (AMD EPYC), summing to 9.1 min.", "Our DFT code, r²SCAN DFPT permittivity and Born charges with their ground state (12 atoms, 5×5×5 k-mesh, further k-points of its own for the field's response): 14 s on 16 vCPUs (AMD EPYC).", "phono3py and FourPhonon, phonon Boltzmann transport with three-phonon scattering and randomly sampled four-phonon processes, after a fit of force constants to given forces (12 atoms, 729 three-phonon q-points): 72 s on 16 vCPUs (AMD EPYC).", "Together these used 6.4 vCPU-hours."]}}